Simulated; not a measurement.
{"formula": "IrSb", "space_group": "P6_3/mmc", "property": "Mössbauer parameters", "of": {"nucleus": "193Ir"}, "method": {"name": "r²SCAN", "program": "dft", "known_error": "These runs use's own PAW data, which differ from the ground state's."}, "notes": ["Spin–orbit coupling is left out, which can move the gradients at and beside Ir and Sb. In our tests it moved some heavy elements' by next to nothing, and Bi's in Bi₂Se₃ by over half."], "structure": {"cell": {"a": 4.029, "c": 5.561}, "sites": [["Ir", "2a", 0, 0, 0], ["Sb", "2c", "1/3", "2/3", 0.25]], "relaxed_in": "r²SCAN", "starting_structure": "a calculated one from the Materials Project"}, "values": {"sites": {"Ir": {"isomer_shift_mm_per_s": -0.58, "quadrupole_splitting_mm_per_s": -1.98, "Vzz_1e21_V_per_m2": -12.9, "asymmetry": 0, "Vzz_axis": "along c (towards a neighbouring Ir)"}}}, "ground_state": {"method": "r²SCAN", "program": "dft", "energy_above_hull_meV_per_atom": 95, "magnetic_order": "none"}, "notes_on_the_results": {"notes": ["The parameters are for atoms at rest. Velocities are for the γ ray of 73 keV. The splitting has the sign of eQVzz, for the ground level's tabulated quadrupole moment Q of +751 mb (Stone, IAEA, INDC(NDS)-0833, 2021).", "By Löwdin's projections in the DFT code, Ir's d orbitals hold 8.23 electrons, and dxy + dx²−y² − (dxz + dyz)/2 − dz² is +0.13, with z along the axis of Vzz. These counts move charge from anions to cations, so they compare only between sites with like neighbours, and to about 0.03 electron. A positive imbalance makes Vzz more positive, but uneven p orbitals, which aren't counted, often outweigh it.", "The isomer shift is against Ir metal, from the density at the nucleus by a straight line that is fitted to the measured shifts of 7 sites. So few sites make the known error itself unsure, and five of them are complex ions, which we calculated in salts of our own choice."]}, "run_times": {"this_property": ["r²SCAN single point with electric field gradients (4 atoms, 15,680 k-points): 40 s on 4 vCPUs (Intel Xeon).", "r²SCAN single point with electric field gradients on a coarser k-mesh as a check (4 atoms, 6,000 k-points): 62 s on 4 vCPUs (Intel Xeon).", "r²SCAN single point (4 atoms, 3,468 k-points): 13 s on 4 vCPUs (AMD EPYC).", "Together these used 7.7 vCPU-minutes."]}}